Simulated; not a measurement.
{"formula": "GeAsTe3", "space_group": "P2_1/m", "property": "orbital make-up of the electronic states", "method": {"name": "r²SCAN+rVV10, with Löwdin's projections of the states", "program": "our DFT code", "known_error": "In our tests on 61 crystals, our DFT code and VASP agreed within 0.05 eV on a centre and 1 point on a share nine times in ten, but another choice of orbitals often changes a share by 10 to 60% of itself, and typically moves a centre by 0.1 eV, or by 0.3 for an early metal's d and 0.7 for a metal's p."}, "notes": ["Our DFT code projects the states on free atoms' orbitals, made orthogonal by Löwdin's method, and our own script averages over energy, so counts and shares are approximate.", "A shell's centre is the mean energy of the middle 80% of its filled states, over all its element's atoms, and its marks are the means around their 10% and 90% points. Its count includes its share of the bonds, so a formally empty shell has one too.", "Energies are from the Fermi level, and states are counted down to −17 eV. A shell may have gaps between its marks, so its centre is a mean and needn't be a level. Weight in a distant band can pull a mark far out, and the centre too.", "Densities of states are of both spins, and are converged to about 5%, except beside narrow peaks and in dips. Those at the Fermi level are averaged over about 0.1 eV, so beside a steep edge they take in its tail.", "The rest of the states lies in shells that aren't named, such as most elements' outer s, or in no orbital, as between the atoms.", "These states are calculated without spin–orbit coupling, which would split Te 5p."], "caution": "The crystal's structure or ground state is in some doubt; see the notes after the results.", "structure": {"cell": {"a": 7.128, "b": 3.934, "c": 10.529, "beta": 103.98}, "sites": [["Ge", "2e", 0.2267, 0.25, 0.0036], ["As", "2e", 0.3803, 0.25, 0.3507], ["Te", "2e", 0.5157, 0.25, 0.8295], ["Te", "2e", 0.7468, 0.25, 0.495], ["Te", "2e", 0.9672, 0.25, 0.1656]], "relaxed_in": "r²SCAN+rVV10", "starting_structure": "a calculated one from the Alexandria database"}, "values": {"filled_shells": {"Ge 4s": {"electrons_per_atom": 1.7, "centre_eV": -7.85, "lower_mark_eV": -12.3, "upper_mark_eV": -1.7}, "Ge 4p": {"electrons_per_atom": 2.3, "centre_eV": -4.26, "lower_mark_eV": null, "upper_mark_eV": -1.5}, "As 4s": {"electrons_per_atom": 1.9, "centre_eV": -10.8, "lower_mark_eV": -13.9, "upper_mark_eV": -3.4}, "As 4p": {"electrons_per_atom": 3.0, "centre_eV": -4.27, "lower_mark_eV": -9.8, "upper_mark_eV": -1.9}, "Te 5s": {"electrons_per_atom": 1.8, "centre_eV": -11.04, "lower_mark_eV": -13.1, "upper_mark_eV": -6.4}, "Te 5p": {"electrons_per_atom": 4.1, "centre_eV": -2.67, "lower_mark_eV": -6.4, "upper_mark_eV": -0.7}}, "states_at_the_fermi_level_per_eV_per_atom": 0.35, "mean_states_per_eV_per_atom_in_ranges_from_the_fermi_level": {"−1.5 to 0 eV": 0.6, "−0.3 to 0 eV": 0.36, "0 to 0.3 eV": 0.34, "0 to 1.5 eV": 0.27}, "shares_at_the_fermi_level_percent": {"Te 5p": 68, "Ge 4s": 13, "As 4p": 6, "Ge 4p": 4, "As 4s": 4, "Te 5s": 1, "the rest": 3}, "states_at_the_fermi_level_per_eV_per_atom_of_its_element": {"Ge 4s": 0.23, "Ge 4p": 0.072, "As 4s": 0.069, "As 4p": 0.1, "Te 5s": 0.007, "Te 5p": 0.4}}, "ground_state": {"method": "r²SCAN+rVV10", "program": "our DFT code", "energy_above_hull_meV_per_atom": 52, "magnetic_order": "none"}, "notes_on_the_results": {"notes": ["Part of Ge 4p lies far down, among the s bands, which pull its lower mark down to −11.5 eV, so that isn't given as a value.", "Within 1.5 eV of the Fermi level the density of states, per eV and atom and averaged over about 0.1 eV, is highest (0.80) at −1.00 eV. Within 1.5 eV of the Fermi level it is lowest (0.006) at +0.80 eV.", "The remaining notes are on the crystal's structure and ground state.", "Another structure of this formula, one built by analogy with a form of SnGeTe₃, in space group P-31m, whose strongest bonds, judged by their lengths, form layers, lies 37 meV per atom below the crystal."]}, "run_times": {"this_property": ["Our DFT code, r²SCAN+rVV10 single point with density of states (10 atoms, 180 k-points, 1,190-point k-mesh for the density of states): 43 s on 16 vCPUs (AMD EPYC)."]}}